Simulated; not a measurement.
{"film": "amorphous In–Zn oxide (In:Zn = 1:1)", "defect": "an oxygen vacancy", "method": "Plane-wave PAW DFT in VASP 6.6.1, with the potentials In_d, Ga_d_GW, Zn, O and H, at 450 eV, in a periodic amorphous cell of about 72 metal atoms, made self-consistent at the one k-point (¼, ¼, ¼). Each run begins with a rough one in PBEsol, which in a charged cell gives a BRMIX warning, as it starts from neutral atoms. Every run is a single point at a structure that r²SCAN relaxed in our DFT code, in a cell that a learned potential had quenched. A defect's structure is a minimum from a search about one site. It needn't be the lowest there, nor its charge the stable one. The cell has one defect for about 100 O, and a uniform background cancels any charge. Its O are matched to the perfect film's by the least movement, which also names any vacant site, and a distance from the defect is from the nearest of that site and its H. r²SCAN and LAK are meta-GGAs, and HSE06 is a screened hybrid. A shift is a core electron's binding energy, as XPS sees it, less its element's mean in the perfect cell. An initial-state shift has no hole, and is that of the depth of r²SCAN's 1s level, for the metals too. A shift with the hole comes from the cost in total energy of taking an electron from one atom's O 1s, In 3d, Ga 2p or Zn 2p shell and out of the cell, while the valence electrons relax, without spin, and the atoms and the other core electrons are held. That cost less the 1s level's depth is set against its mean over eight O, or two atoms of that metal, drawn at random from the perfect cell, and the difference is added to the initial-state shift. A defect's cell is aligned with the perfect one on the levels of the half of the atoms that lie furthest from the defect. The atoms described are any hydroxyl's O, the nearest metal to any H on metal and, where electrons are trapped, the nearby metal or pair of metals whose spheres gain most s electrons in r²SCAN. Beside an H, those must also match the metals that hold the electrons in our DFT code. If that leaves no O or no metal, the most changed one is added, which is that within 4 Å whose 1s level the defect moves most, up or down. In, Ga and Zn count as bonded to O within 2.65, 2.35 and 2.5 Å, and to H within 2.45, 2.2 and 2.25, and H to O within 1.3.", "film's_making": "The film is modelled by 7 cubic, periodic and stoichiometric cells of 162 atoms, with no surface and no hydrogen of their own. A learned potential cooled each from a melt, at 10 K/ps from 1,900 to 700 K, at no pressure. 5 more of this film's cells were dropped for beginning to crystallise. r²SCAN relaxed the cells to zero pressure, though a cube keeps a shear stress of about 1 GPa, and aged them: it put a vacancy (neutral, and +2) or a proton at each O, or a hydride beside each metal atom, relaxed, undid that and relaxed again, and kept any form that was over 0.04 eV lower with no O–O or metal–metal bond. A wider search can still find lower ones. A sputtered or ALD film isn't made so, and its structure may differ.", "known_errors": "An initial-state shift can have the wrong sign beside a defect: in our first 450 or so defects, r²SCAN's hole added 0.4 to 1.0 eV at a hydroxyl, and took 0.3 to 1.0 eV from a metal with trapped electrons, 0.2 ± 0.1 from a hydride's metal and 0.1 ± 0.2 from an O beside a vacancy. Beside a charged defect that was alone, with no free carriers, the shifts would be roughly 0.2 eV higher for each positive charge and lower for each negative one, which can be 100% of them, and that isn't added. The few drawn atoms leave the zero of the shifts with a hole unsure by about 0.04 eV, or 8% of a shift of 0.5 eV. In five defects' cells, a cutoff of 600 eV or four k-points moved r²SCAN's shifts by at most 0.01 eV, or 2% of their mean size. Between gases, such shifts were within about 5% of those of PySCF with all electrons, though each metal had only two or three gases. No larger cell was tried, and no second code has repeated a film.", "lab_check": "Against hydroxyls' measured O 1s shifts in eight crystalline hydroxides and oxyhydroxides, r²SCAN's were 14% (0.16 eV) off on average, mostly too small, which passes our bar of 25%. LAK's and HSE06's were 12% off. In amorphous InGaZnO₄, ZnGa₂O₄ and ZnAl₂O₄, seven separations of O 1s from a metal's line, less the same in that metal's own oxide, were 92% (0.23 eV) off in r²SCAN, which misses that bar, though the sources themselves scatter by 0.1 to 0.3 eV. The shifts of metal–metal bonds in GaSe and InSe had the right sign and were 33% too small, but are too few for a test. No shift at a vacancy or a hydride was checked.", "series": "XPS shifts: oxygen vacancies in amorphous In–Zn oxide (In:Zn = 1:1)", "cell": {"name": "cell 6, site 116", "atoms_with_no_defect": "In36 Zn36 O90", "side_Å": 12.78, "film's_density_g/cm³": 6.32}, "charge": "0", "metals_about_the_vacant_site_in_the_perfect_film": "In2Zn2", "atoms_within_4_Å_of_the_defect_or_described_below,_by_their_numbers_in_this_cell,_xyz_in_Å": "the vacant site: 0.00 0.00 0.00; In 14: -1.26 0.00 0.54; Zn 48: 1.48 0.81 0.05; O 77: -1.89 0.18 -1.47; In 20: 0.93 -2.26 0.96; O 87: 0.75 2.27 1.14; Zn 64: -0.37 1.02 -2.43; O 151: 1.70 0.80 -1.93; O 110: 0.52 -0.98 2.61; O 81: -0.82 -2.73 -0.26; Zn 47: -1.52 -1.79 -1.85; O 150: -1.80 0.84 2.39; O 116: 2.17 -2.12 -0.74; Zn 44: 0.13 1.27 2.86; O 141: -0.18 -1.06 -3.01; O 124: 3.09 0.13 0.97; O 91: -3.10 -1.12 0.84; O 117: -0.26 2.94 -1.86; In 26: 1.87 -1.22 -2.79; In 10: -0.30 3.84 0.10", "about_this_form": ["In r²SCAN this form's highest filled level lies over the conduction edge or within 0.3 eV of it, so in a larger cell the band may take its electrons."], "atoms": [{"line": "O 1s of atom 91", "is": "the most changed O within 4 Å", "neighbours_(and_how_many_O_each_metal_has)": "Zn at 2.04 Å (5 O), In at 2.11 Å (6 O), In at 2.18 Å (3 O), In at 2.23 Å (6 O)", "from_the_defect_Å": 3.4, "in_the_perfect_film": "In at 2.09 Å (5 O), Zn at 2.11 Å (5 O), In at 2.12 Å (5 O), In at 2.19 Å (6 O)", "moved_from_there_Å": 0.15, "initial-state_shift_in_r²SCAN_eV": 0.07, "of_which_the_change_from_the_perfect_film_eV": -0.19, "shift_with_the_hole_eV": {"r²SCAN": -0.02, "LAK": -0.03, "HSE06": -0.04}}, {"line": "In 3d of atom 14", "is": "a metal with a share of the trapped electrons", "neighbours": "O at 2.11, 2.11 and 2.18 Å; nearest metal Zn at 2.90 Å", "from_the_defect_Å": 1.37, "in_the_perfect_film": "O at 2.05, 2.09, 2.12, 2.15 and 2.27 Å; nearest metal Zn at 2.92 Å", "moved_from_there_Å": 0.97, "s_electrons_gained_in_r²SCAN": 0.14, "initial-state_shift_in_r²SCAN_eV": 0.41, "of_which_the_change_from_the_perfect_film_eV": 0.34, "shift_with_the_hole_eV": {"r²SCAN": -0.46, "LAK": -0.5, "HSE06": -0.58}}], "other_atoms_within_4_Å": {"columns": "the atom (and its neighbours), its distance from the defect in Å, its initial-state shift in r²SCAN, and the change in that from the perfect film, in eV", "rows": ["Zn 48 (3 O, was 4 O) 1.68 0.77 0.68", "O 77 (InZn3) 2.40 -0.05 0.04", "In 20 (5 O) 2.62 0.43 0.43", "O 87 (InZn3) 2.64 0.29 0.16", "Zn 64 (5 O) 2.66 -0.05 0.03", "O 151 (In2Zn2) 2.69 0.47 0.16", "O 110 (In3Zn) 2.83 0.19 0.07", "O 81 (In2Zn2) 2.86 0.22 0.10", "Zn 47 (4 O) 2.99 -0.25 0.17", "O 150 (In2Zn2, was InZn2) 3.11 0.02 -0.07", "O 116 (In2Zn2) 3.12 0.28 0.09", "Zn 44 (5 O, was 4 O) 3.13 0.18 0.07", "O 141 (In2Zn2) 3.20 -0.14 -0.06", "O 124 (In2Zn2) 3.24 0.32 -0.06", "O 117 (InZn3) 3.49 0.09 -0.18", "In 26 (6 O) 3.57 0.04 0.05", "In 10 (5 O) 3.85 0.18 -0.03"]}, "initial-state_shifts_in_r²SCAN_of_the_cell's_89_O": {"mean_change_from_the_perfect_film_of_the_11_within_4_Å_eV": 0.0, "greatest_eV": {"here": 0.48, "at_the_same_sites_in_the_perfect_film": 0.5}, "number_over_+0.8_eV": {"here": 0, "at_the_same_sites_in_the_perfect_film": 0}}, "mean_seconds_for_one_hole_on_16_vCPUs,_with_the_last_two_starting_from_r²SCAN's_orbitals": {"the start in PBEsol": 178, "r²SCAN": 340, "LAK": 392, "HSE06": 1754}, "run_times": ["r²SCAN ground state, with core levels and field gradients, in VASP, 2 runs (161 to 162 atoms): 435 to 517 s each on 16 vCPUs (Intel Xeon).", "single points with a core hole in r²SCAN, then LAK, then HSE06, in VASP, 2 runs (161 atoms): 1,963 to 3,368 s each on 16 vCPUs (AMD EPYC, Intel Xeon).", "LAK ground state, with core levels and field gradients, in VASP (161 atoms): 677 s on 16 vCPUs (Intel Xeon).", "HSE06 ground state, with core levels and field gradients, in VASP (161 atoms): 2,958 s on 16 vCPUs (AMD EPYC)."]}